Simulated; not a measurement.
{"step": "SiH2F* → SiH2* + F*", "face": "C49-TiSi₂(021)", "about": "Part of a network of reactions for the thermal atomic layer deposition of TiSi2 on itself. The slab was cut from the crystal at rev-vdW-DF2's lattice (a = 3.537, b = 13.585, c = 3.572 Å), and is 8.6 Å thick, with its lowest 56% of atoms held and Si outermost. In rev-vdW-DF2 it had the lowest surface energy, by only 0.1%, of 34 endings of 9 low-index faces that aren't polar, each in its smallest cell, at chemical potentials midway between those of the film's equilibria with its two neighbouring solids. In rev-vdW-DF2's tests of this slab with Cl, CO and an adatom, a finer k-mesh than the energies' moved an energy of adsorption by up to 0.010 eV (0.7%), a wider cell (where the site was the same) by 0.01 eV (0.8%), and more held layers by 0.04 eV (3.3%), where the percentages are of those energies' mean size. By rev-vdW-DF2's static energies this ending would take up more Si even at the film's Si-poor limit, so a lone fragment here binds to a face that would probably be partly covered. The solid TiSi2 of a cycle's reactions is the usual form, against which this one's static energy is -0.015 eV an atom in rev-vdW-DF2. The film is taken to be this form of the crystal, though it may grow in another, or be amorphous.", "method": "Plane-wave PAW DFT in our DFT code. rev-vdW-DF2 made the structures and vibrations, from starts that learned potentials proposed, and r²SCAN+rVV10, optB88-vdW and RPBE are single points on those structures. optB88-vdW is close kin to rev-vdW-DF2, so their agreement shows little, and RPBE has no dispersion, so it binds large fragments too weakly. A star marks what is adsorbed. Each fragment is alone in its cell on a clean face, where a film that grows is crowded and rough. Energies are electronic, with no zero-point energy unless they say so. The slab is Ti30Si60, with its lowest 50 atoms held, in a cell of 1.36 nm² by 25 Å, with a dipole correction. Its k-mesh is 2×2 shifted for structures and 3×3 for energies, which are extrapolated from a Gaussian smearing of 0.2 eV. Each energy had a search for lower electronic states. rev-vdW-DF2's also tested for a magnet, and the other methods have spin only where it found one. Wavenumbers are with the slab held still, so by the reduced mass the stretch of a bond to one of its atoms is too low, by up to about half where that atom is much the lighter. Reactants and products are each at their lowest found, and apart, from runs that aren't among those timed here. Atoms count as bonded within 1.22 times the sum of their covalent radii plus 0.1 Å, and hollows of different stacking aren't told apart.", "search": "The learned potential PET-MAD began 18 scans and 40 guesses with the bonds half made, and refined the lowest, which it also tried at 24 other places. Another learned potential climbed from 32 copies of the lowest tops. DFT tried 3 of the lowest paths, and a lower one may exist. Moves between sites and conformers are taken to be faster than the step. One calculator jumped between all these structures, which is the likely cause of any warning on its trajectory's energy.", "known_errors": ["Against 15 barriers of small molecules on Ru, Rh, Ir and NiAl, derived from measurements (three are those of functionals that match molecular beams, one of them RPBE), the mean absolute error was 0.41 eV (46% of the mean size) in rev-vdW-DF2, 0.50 (55%) in r²SCAN+rVV10, 0.35 (39%) in optB88-vdW and 0.16 (18%) in RPBE. On average rev-vdW-DF2 put the 7 from the gas 0.56 eV (77%) too low, the 5 splittings on the surface 0.29 eV (31%) too low and the 3 recombinations 0.28 eV (22%) too high. In rev-vdW-DF2, 29 differences between them of over 0.2 eV (0.87 on average) were 58% off, and 86% had the right sign. So rev-vdW-DF2 missed our pass mark (0.2 eV and 25%, with differences under 50% off and 85% right in sign). RPBE met it. Trends between faces are barely tested. No measured case had a halogen, a precursor or a large ligand, or was on Mo or a silicide.", "A random 162 steps were searched again on PET-MAD alone, about three times as hard and from another seed. In rev-vdW-DF2 its top was over 0.1 eV lower (about 14% of a typical barrier) in 24, and that much higher in 11. Only 10 of the lower ones were converged saddles that lead to the products, and those were at most 0.5 eV lower.", "As a test of the program alone, VASP made r²SCAN+rVV10 single points on the same structures for 1099 steps of smaller fragments without spin. Its barriers differed from our DFT code's by a mean 0.004 eV (0.6% of their mean size), and by at most 0.03."], "outcome": "The top is a saddle that was converged on DFT's forces, with a negative curvature along its mode. DFT relaxations from its two sides gave the structures before and after it. Those could stop at 0.05 eV/Å, so either may be a shelf and no true minimum.", "top_above_the_reactants_eV": {"rev-vdW-DF2": 0.74, "r²SCAN+rVV10": 0.87, "optB88-vdW": 0.85, "RPBE": 0.87, "range": "0.13 eV, 16% of their mean size (0.13 eV without RPBE)"}, "reaction_energy_eV": {"rev-vdW-DF2": 0.08, "r²SCAN+rVV10": -0.03, "optB88-vdW": 0.15, "RPBE": 0.22, "range": "0.25 eV, 208% of their mean size (0.18 eV without RPBE)", "signs": "too near zero to tell"}, "rates": {"about": "By transition-state theory, at kT/h over the highest in free energy of the top and the two sides, with no tunnelling, diffusion or count of equivalent paths. Where two fragments meet, a constant is per site, and is to be multiplied by both coverages. The adsorbate's atoms vibrate harmonically on a rigid slab, with imaginary modes and those under 50 cm⁻¹ raised to that, which understates the entropy of what is loosely bound.", "°C": [200, 300, 400], "forward": {"rev-vdW-DF2_zero_point_change_to_the_top_eV": -0.03, "rev-vdW-DF2_prefactor_over_the_top_at_300_°C_per_s": "1.4e+12", "log10_rate_constant_per_s": {"rev-vdW-DF2": [4.6, 5.9, 6.9], "r²SCAN+rVV10": [3.2, 4.8, 5.9], "optB88-vdW": [3.4, 4.9, 6.0], "RPBE": [3.2, 4.8, 5.9], "range": [1.4, 1.1, 1.0], "range_without_RPBE": [1.4, 1.1, 1.0]}}, "backward": {"rev-vdW-DF2_zero_point_change_to_the_top_eV": 0.02, "rev-vdW-DF2_prefactor_over_the_top_at_300_°C_per_s": "4.8e+12", "log10_rate_constant_per_s": {"rev-vdW-DF2": [5.4, 6.7, 7.6], "r²SCAN+rVV10": [2.9, 4.6, 5.8], "optB88-vdW": [5.0, 6.3, 7.3], "RPBE": [5.5, 6.7, 7.6], "range": [2.6, 2.1, 1.8], "range_without_RPBE": [2.5, 2.1, 1.8]}}}, "in_rev-vdW-DF2": {"apart": {"SiH2F*": "Si to 1 Si and 1 Ti; H to 1 Ti", "F*": "F to 1 Si and 1 Ti", "SiH2*": "Si to 2 Si and 2 Ti; H to 1 Ti"}, "along_the_path": {"before": {"eV_against_the_top_on_the_structures_mesh": -0.17, "parting_F1–Si2_Å": 1.65, "bonded": "Si to 1 Si and 2 Ti; H to 1 Ti"}, "top": {"eV_against_the_top_on_the_structures_mesh": 0.0, "parting_F1–Si2_Å": 1.8, "bonded": "F to 1 Si; Si to 2 Si and 2 Ti; H to 1 Ti"}, "after": {"eV_against_the_top_on_the_structures_mesh": -0.56, "parting_F1–Si2_Å": 3.26, "bonded": "F to 1 Si; Si to 1 Si and 2 Ti; H to 1 Ti"}}, "at_the_top": {"bonds_to_the_slab_Å": {"F1–Si(s)": [2.07], "Si2–Ti(s)": [2.65, 2.71], "Si2–Si(s)": [2.7, 2.92], "H3–Ti(s)": [1.87]}, "own_bonds_Å": {"F1–Si2": 1.8, "Si2–H3": 1.62, "Si2–H4": 1.49}, "bader_charge_e": -0.66, "bader_charges_e": {"F1": -0.89, "Si2": 1.48, "H3": -0.63, "H4": -0.62}, "work_function_eV": {"clean": 4.95, "with_it": 4.87}, "d_band_centre_of_the_bonded_atoms_when_clean_eV": 1.01, "largest_move_of_a_slab_atom_Å": 0.26, "wavenumbers_cm-1": "117i 132 162 212 260 444 550 707 759 1301 1487 2133", "structure_Å": "F1 0.00 0.00 1.31; Si2 0.55 1.67 0.91; H3 2.03 1.04 0.82; H4 0.59 2.15 2.32; Si(s) 0.50 -0.95 -0.46; Ti(s) 2.27 1.12 -1.03; Ti(s) -0.35 3.35 -1.02; Si(s) -2.08 1.45 -0.35; Si(s) 2.13 3.68 0.03"}}, "run_times": ["a search for a fragment's poses with the learned potential PET-MAD (94 atoms): 159 s on 16 vCPUs (AMD EPYC).", "a search for a step's saddles with the learned potential PET-MAD (94 atoms): 1,144 s on 16 vCPUs (AMD EPYC).", "rev-vdW-DF2 search for a saddle and its ends in our DFT code, with the learned potential PET-MAD choosing the steps (94 atoms): 1,365 s on 16 vCPUs (AMD EPYC).", "rev-vdW-DF2 relaxation of a slab in our DFT code (90 atoms): 52 s on 16 vCPUs (Intel Xeon).", "rev-vdW-DF2 single point on a slab in our DFT code, with a search for lower electronic states, 3 runs (90 to 94 atoms): 31 to 387 s each on 16 vCPUs (AMD EPYC, Intel Xeon).", "r²SCAN+rVV10 single point on a slab in our DFT code, with a search for lower electronic states, 2 runs (90 to 94 atoms): 119 to 155 s each on 16 vCPUs (AMD EPYC).", "optB88-vdW single point on a slab in our DFT code, with a search for lower electronic states, 2 runs (90 to 94 atoms): 33 to 47 s each on 16 vCPUs (AMD EPYC).", "RPBE single point on a slab in our DFT code, with a search for lower electronic states, 2 runs (90 to 94 atoms): 44 to 56 s each on 16 vCPUs (AMD EPYC, Intel Xeon).", "searches for saddles and their ends with a learned potential, and not DFT (94 atoms): 14 s on one shared H100.", "rev-vdW-DF2 force constants of an adsorbate by finite differences in our DFT code (94 atoms): 609 s on 16 vCPUs (Intel Xeon)."]}